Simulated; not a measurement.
{"subject": "Segregation of H to the coincidence interface of Al(111) with Ti-terminated TiN(111)", "series": ["Guests at the coincidence interface of Al(111) with Ti-terminated TiN(111), in which the guest changes", "H at the interfaces of Al (fcc), in which the other material or the faces that meet changes"], "method": "Plane-wave PAW r²SCAN, at a cutoff of 510 eV, with no spin–orbit coupling, zero-point energy or entropy. The periodic cell has 161 sites and one guest for every 0.90 nm² of the interface, 10.2 Å from its images. Its size is fixed, and its second interface, whose atoms are held, is 13.9 Å away across the Al. The learned potential PET-MAD proposed forms at the interface from 66 starts. r²SCAN relaxed 8 of those forms, mostly the likeliest to be lowest. The perfect crystal, in a cell of 256 sites, was searched likewise. The starts had the guest both on sites and in holes, and an atom that it replaces goes to the perfect crystal. A guest beside a vacancy wasn't tried, and a large one may lie lower there. Nor was it tried on the sites of the TiN or inside that, where it may lie lower. Relaxations ran to 0.015 eV/Å, looser than the program's default, on 4 k-points with a Gaussian smearing of 0.25 eV. Each energy is a single point on 28 k-points, at a smearing of 0.15 eV, with a search for lower electronic states, extrapolated to no smearing. In those the program solves a few k-points and interpolates to the rest, which isn't its default, and the search's trials take a coarser mesh. The other cells' meshes are about as dense. The other methods are such single points on r²SCAN's lowest structures, scaled to their own volume of Al: PBEsol (480 eV, lengths × 1.0048) and RPBE (480 eV, lengths × 1.0177). Neighbours are an element's atoms up to 1.25 times as far as its nearest. A Bader charge is left out where the program warned that the basins are ill-defined. A segregation energy is a form's energy less that of the guest's lowest form in the perfect crystal, so a negative one means that the interface binds it. Whether the guest would dissolve or precipitate isn't tested.", "known_errors": "In our tests on 6 cases at interfaces, twice the area moved the lowest segregation energy by 0.04 eV on average (8% of the mean size, and at most 0.11 eV), and the change in the work of separation by 0.07 eV on average (8% of the mean size, and at most 0.18 eV). Harder searches on other potentials found a form over 0.05 eV lower, in the bulk or at the interface, in none of 20 random cases, and on the faces in 4 of 20. None of those tests had a compound wire or SiO2. ", "lab_check": "Too few measurements could be compared to pass or fail our segregation energies at interfaces. Against the only one, a loosely measured enthalpy at Al's interface with Al₂O₃, r²SCAN bound the guest too weakly, by 57% of the measured size.", "clean_interface": {"method": "r²SCAN", "surface_cells_of_wire_and_partner": [13, 12], "angle_between_their_shortest_lattice_vectors_deg": 16.1, "wire_strain_percent": 0, "partner_principal_strains_percent": [-1.7, -1.7], "wire_thickness_A": 13.9, "partner_thickness_A": 9.6, "wire_atoms_in_a_full_layer": 13, "wire_atoms_added_at_the_interface": -1, "wires_outer_layers": [{"atoms": 12, "spacing_from_the_partners_first_layer_A": 2.22}], "pairs_across_the_interface": {"Al-N": {"shortest_A": 3.73}, "Al-Ti": {"shortest_A": 2.75, "within_3.37_A": {"pairs_per_nm2": 40.1, "mean_A": 2.79}}}, "parted_face": "The faces keep the interface's own arrangement or number of atoms, so they aren't both perfect.", "work_of_adhesion_against_a_perfect_face_J_m2": 3.71, "work_of_parting_one_layer_within_the_wire_J_m2": 1.79, "found_by": "learned potentials' searches over translations and the number of the wire's atoms, with the lowest forms relaxed in r²SCAN. The orientation and termination were chosen, and the interface was kept sharp."}, "in_the_perfect_crystal": [{"form": "interstitial", "r²SCAN": {"nearest_site_of_the_clean_cell_A": 1.73, "guest_to_neighbours_A": {"Al": [1.85, 1.85, 1.85, 1.85]}, "guest_Voronoi_volume_A3": 9.9, "largest_move_of_the_host_A": 0.12}}, {"form": "interstitial", "r²SCAN": {"nearest_site_of_the_clean_cell_A": 2.0, "guest_to_neighbours_A": {"Al": [2.04, 2.04, 2.04, 2.04, 2.04, 2.04]}, "guest_Voronoi_volume_A3": 8.4, "largest_move_of_the_host_A": 0.04, "guest_Bader_charge_e": -1.46, "above_the_lowest_eV": 0.09}}], "at_the_interface": [{"form": "interstitial, 0.8 Å from the plane", "such_places_per_nm2": 3.34, "r²SCAN": {"nearest_site_of_the_clean_cell_A": 1.73, "guest_to_neighbours_A": {"Ti": [1.82], "Al": [1.89, 1.9, 1.96]}, "guest_Voronoi_volume_A3": 10.4, "largest_move_of_the_host_A": 0.21, "guest_Bader_charge_e": -1.0, "segregation_energy_eV": -0.73}}, {"form": "interstitial, 0.4 Å from the plane, towards the TiN", "such_places_per_nm2": 3.34, "r²SCAN": {"nearest_site_of_the_clean_cell_A": 1.54, "guest_to_neighbours_A": {"Al": [1.74], "Ti": [1.84, 1.85, 1.85]}, "guest_Voronoi_volume_A3": 9.2, "largest_move_of_the_host_A": 0.21, "guest_Bader_charge_e": -0.94, "segregation_energy_eV": -0.7}}, {"form": "interstitial, 0.8 Å from the plane", "such_places_per_nm2": 3.34, "r²SCAN": {"nearest_site_of_the_clean_cell_A": 1.69, "guest_to_neighbours_A": {"Ti": [1.84], "Al": [1.88, 1.9, 1.94]}, "guest_Voronoi_volume_A3": 10.7, "largest_move_of_the_host_A": 0.2, "segregation_energy_eV": -0.68}}, {"form": "interstitial, on the plane", "such_places_per_nm2": 1.11, "r²SCAN": {"nearest_site_of_the_clean_cell_A": 2.03, "guest_to_neighbours_A": {"Ti": [2.0, 2.01, 2.01], "Al": [2.18, 2.18, 2.18], "N": [2.38]}, "guest_Voronoi_volume_A3": 9.1, "largest_move_of_the_host_A": 0.14, "guest_Bader_charge_e": -0.79, "segregation_energy_eV": -0.62}}, {"form": "interstitial, on the plane", "such_places_per_nm2": 1.11, "r²SCAN": {"nearest_site_of_the_clean_cell_A": 2.0, "guest_to_neighbours_A": {"Ti": [2.01, 2.01, 2.01], "Al": [2.13, 2.14, 2.14], "N": [2.37]}, "guest_Voronoi_volume_A3": 8.9, "largest_move_of_the_host_A": 0.14, "segregation_energy_eV": -0.58}}, {"form": "interstitial, on the plane", "such_places_per_nm2": 3.34, "r²SCAN": {"nearest_site_of_the_clean_cell_A": 1.96, "guest_to_neighbours_A": {"Ti": [2.0, 2.01, 2.01], "Al": [2.1, 2.17, 2.18], "N": [2.36]}, "guest_Voronoi_volume_A3": 8.9, "largest_move_of_the_host_A": 0.15, "segregation_energy_eV": -0.58}}], "lowest_form": {"segregation_energy_eV": {"r²SCAN": -0.73, "PBEsol": -0.65, "RPBE": -0.62}, "agreement": "The methods agree on the sign. In r²SCAN, PBEsol and RPBE the interface binds the guest. They span 0.11 eV, or 15% of the largest."}, "cohesion": {"method": "The cell is parted between its two materials by 13 Å of vacuum, with a dipole correction, and relaxed. The change in the work of separation is the guest's energy on the faces less that in its lowest form at the interface (Rice and Wang's measure), so a positive one strengthens it and a negative one embrittles it. This is ideal brittle parting, with no plasticity, and it matters only as far as the guest gathers there. r²SCAN relaxed 6 of the potential's forms on the faces. Places that would also send a loosely bound Al atom of the face to the perfect crystal aren't counted. The two materials stay joined at the cell's second interface.", "lab_check": "This sort missed its lab check, of the sign of a guest's effect on adhesion. With the guest in the lowest form that counted on either face, r²SCAN (in some cases r²SCAN+rVV10) had the right sign in 12 of 13 cases where it lowers a measured adhesion, and in 6 of 11 where it raises one (3 of 11 before we found values on oxides' faces unsound, and stopped counting them). With the guest kept on the wire's face those were 9 of 13 and 9 of 11. Most of the measurements are loose, and a bare face can be far more reactive than a real one.", "doubts": ["Some of these results are doubtful; see the notes after them."], "with_the_guest_on_the_face_of_the_wire": {"form": "added, 0.9 Å beyond the outermost plane of the face of Al", "r²SCAN": {"guest_to_neighbours_A": {"Al": [1.77, 1.78]}, "largest_move_of_the_host_A": 0.05, "guest_Bader_charge_e": -0.87, "change_in_work_function_eV": -0.03, "segregation_energy_eV": -0.92}, "change_in_work_of_separation_eV_per_guest": {"r²SCAN": -0.18, "PBEsol": -0.08, "RPBE": -0.19}, "at_this_coverage": {"r²SCAN": {"J_m2": -0.03, "percent_of_the_clean_work": -0.8}}, "agreement": "The methods agree on the sign. In r²SCAN, PBEsol and RPBE it lowers the work of this parting, which isn't the easiest. They span 0.11 eV, or 58% of the largest."}, "with_the_guest_on_the_face_of_the_other_material": {"form": "added, 1.0 Å beyond the outermost plane of the face of TiN", "r²SCAN": {"guest_to_neighbours_A": {"Ti": [1.97, 1.97, 1.97]}, "largest_move_of_the_host_A": 0.06, "guest_Bader_charge_e": -0.73, "change_in_work_function_eV": -0.03, "segregation_energy_eV": -2.14}, "change_in_work_of_separation_eV_per_guest": {"r²SCAN": -1.4, "PBEsol": -1.37, "RPBE": -1.37}, "at_this_coverage": {"r²SCAN": {"J_m2": -0.25, "percent_of_the_clean_work": -6.1}}, "agreement": "The methods agree on the sign. In r²SCAN, PBEsol and RPBE it lowers the work of separation of the interface. They span 0.03 eV, or 2% of the largest."}, "notes_on_the_results": {"doubts": ["Relaxed again without the guest, the host of the form on the Al ends in another form, 1.62 eV below the clean parted cell in r²SCAN. The guest's energies there count from that host. If it takes that form only once the guest has gone, they're too high by as much.", "In r²SCAN, PBEsol and RPBE, on the faces, the cell without the guest is magnetic, and the guest can change its moments.", "The clean Al parts more easily within itself, so this isn't where the joint would break, and its own atoms may also gain by staying on the other face.", "So its faces are metastable, and the value of a guest that disturbs them is unsure by up to about 1.6 eV."]}}, "structure": {"about": "The lowest form at the interface, relaxed in r²SCAN, in Å, from the guest outwards. The interface is normal to z.", "cell": [[9.887, 2.446, 0.0], [-7.062, 7.339, 0.0], [0.0, 0.0, 23.501]], "atoms": "H 0.00 0.00 0.00; Ti 0.02 -0.03 1.82; Al 1.24 -1.38 -0.35; Al -1.78 -0.56 -0.37; Al 0.59 1.84 -0.36; Al 1.04 0.74 -2.76; Al -0.42 -1.64 -2.70; Al -2.26 2.33 -0.34; Al 3.22 0.77 -0.30; Al -1.82 0.82 -2.74; Al -0.87 -3.26 -0.35; N -1.14 1.18 3.05; Ti -0.68 2.83 1.88; Ti -2.80 0.77 1.89; N 1.66 0.36 3.05; N -0.44 -1.67 3.04; Ti 2.15 2.01 1.90; Ti -2.10 -2.09 1.89; Ti 2.85 -0.86 1.89; Ti 0.73 -2.90 1.89; Al 2.44 -1.66 -2.75; Al -0.43 3.20 -2.71; Al -4.48 0.30 -0.29; Al 3.98 -2.13 -0.35; Al -3.22 -1.59 -2.77; N 0.97 3.22 3.06; N -3.27 -0.86 3.05; Ti 0.50 1.59 4.26; Ti -1.62 -0.45 4.26; Ti 1.20 -1.26 4.26; N 2.38 -2.50 3.05; Al 3.88 0.80 -2.84; Al 2.37 3.20 -2.84; Al 0.92 -4.10 -2.77; Al 0.98 -0.85 -5.06; Al -1.85 -4.10 -2.76; Al -0.43 1.60 -5.04; Al -3.29 3.27 -2.69; Ti -3.50 3.62 1.88; N -1.86 4.03 3.06; N -3.97 1.99 3.06; Ti 1.43 4.86 1.89; Ti -2.33 2.40 4.27; N 3.79 2.40 3.06; Ti 4.96 1.18 1.90; Al -1.83 -0.84 -5.07; N 4.49 -0.46 3.06; Ti 3.32 0.77 4.27; Ti -0.91 -3.31 4.27; N 0.03 -0.04 5.52; Al -4.68 0.84 -2.85; Al 2.39 1.60 -5.08; Al -5.08 3.14 -0.32; Al 6.03 -0.06 -0.33; Al -0.43 -3.27 -5.07; Ti -5.62 1.59 1.91; Al 5.28 -1.64 -2.70; Ti -0.21 4.44 4.27; Ti -4.45 0.36 4.27; Ti 2.62 3.63 4.27; Ti 5.66 -1.67 1.88; Al -3.24 1.62 -5.06; Ti 4.03 -2.08 4.27; N -2.79 0.76 5.53; N -0.68 2.81 5.54; N 2.14 2.00 5.54; N -2.09 -2.09 5.52; N 2.85 -0.86 5.53; N 0.74 -2.90 5.52; Al 3.82 -0.85 -5.06; Al 2.40 -3.28 -5.05; Al 0.96 4.06 -5.06; Al -1.84 4.05 -5.02; Al -4.64 -0.84 -5.09; Ti -1.15 1.18 6.80; Ti -0.44 -1.68 6.79; Ti 1.67 0.37 6.80; Al -7.19 1.28 -0.30; Al -0.43 -0.03 -7.39; Al 6.88 -2.77 -0.35; Ti -5.15 3.22 4.27; Ti 6.14 -0.05 4.27; N -3.50 3.62 5.54; N 1.44 4.85 5.53; N 4.97 1.17 5.54; Ti 0.98 3.23 6.80; Ti -3.28 -0.87 6.81; Ti 2.39 -2.50 6.80; Al 2.40 -0.05 -7.37; Al 0.97 2.41 -7.36; Al 0.99 -2.48 -7.39; N -6.80 2.81 3.06; Al -1.84 2.42 -7.37; Al -1.84 -2.48 -7.39; N 7.32 -1.27 3.05; N -5.62 1.58 5.54; Al -3.24 -0.02 -7.37; Al -6.08 1.62 -5.09; N 5.67 -1.68 5.54; Ti -3.96 1.98 6.80; Ti -1.86 4.03 6.80; Ti 3.79 2.40 6.81; N -1.62 -0.48 7.99; Ti 4.49 -0.46 6.80; N 1.19 -1.26 7.99; N 0.49 1.59 8.02; Al 6.64 -0.84 -5.05; Al 3.81 -2.49 -7.37; N -2.32 2.37 8.02; N -0.89 -3.30 7.99; N 3.29 0.77 8.04; Al 5.23 -0.05 -7.36; Al -4.66 2.43 -7.36; Ti -0.02 -0.04 9.16; N -0.19 4.45 8.02; N -4.43 0.32 8.04; N 4.01 -2.08 8.02; Al -6.08 -0.03 -7.35; Ti 2.10 2.06 9.16; Ti -2.77 0.71 9.20; Ti 0.77 -2.87 9.16; Ti -2.08 -2.14 9.16; Ti -0.68 2.84 9.19; Ti 2.79 -0.86 9.20; Al 0.99 0.76 -9.68; Al -0.43 -1.67 -9.68; Al -1.87 0.80 -9.69; Ti -6.79 2.80 6.81; N -5.13 3.22 8.02; Ti 7.32 -1.27 6.80; N 6.14 -0.07 8.02; Al 2.42 -1.67 -9.70; Al -0.45 3.20 -9.68; Al 6.62 -2.48 -7.37; Al -3.25 -1.65 -9.67; Al 3.86 0.76 -9.62; Al 2.36 3.18 -9.62; Ti -3.47 3.60 9.19; Ti 4.93 1.09 9.16; Al 0.96 -4.12 -9.68; Al -1.86 -4.15 -9.69; Al -3.27 3.24 -9.69; Al -4.69 0.82 -9.62; Al -7.51 2.42 -7.38; Ti -5.53 1.59 9.16; N -7.24 1.20 8.04; Ti 5.65 -1.70 9.19; Al 5.24 -1.68 -9.68; Al 0.99 -0.91 11.49; Al -0.53 1.43 11.47; Al -1.83 -0.82 11.49; Al -0.49 -3.31 11.49; Al 2.54 1.33 11.62; Al 0.88 3.67 11.47; Al 2.30 -3.16 11.47; Al -3.53 1.84 11.47; Al 4.15 -0.76 11.47; Al -1.85 4.03 11.44; Al -4.55 -0.60 11.62; Ti -8.41 2.45 9.20; Al -6.39 1.56 11.62; Al 6.80 -0.87 11.47"}, "run_times": ["relaxations with the learned potential PET-MAD, which propose the guest's sites, 4 runs (161 to 256 atoms): 171 to 791 s each on 16 vCPUs (AMD EPYC, Intel Xeon).", "r²SCAN relaxation, 15 runs (161 to 257 atoms): 74 to 779 s each on 8 vCPUs (AMD EPYC, Intel Xeon).", "r²SCAN single point, with a search for lower electronic states, in the DFT code, 3 runs (256 to 257 atoms): 151 to 291 s each on 32 vCPUs (AMD EPYC, Intel Xeon).", "PBEsol stresses of the perfect crystal, for its lattice, in the DFT code (1 atoms): 4 s on 16 vCPUs (AMD EPYC).", "PBEsol single point, with a search for lower electronic states, in the DFT code, 7 runs (161 to 257 atoms): 21 to 80 s each on one H100.", "RPBE stresses of the perfect crystal, for its lattice, in the DFT code (1 atoms): 4 s on 16 vCPUs (AMD EPYC).", "RPBE single point, with a search for lower electronic states, in the DFT code, 7 runs (161 to 257 atoms): 18 to 88 s each on one H100.", "r²SCAN single point, with a search for lower electronic states, in the DFT code, 2 runs (161 atoms): 36 to 109 s each on one H200.", "r²SCAN single point, with a search for lower electronic states, in the DFT code, 9 runs (161 to 162 atoms): 37 to 259 s each on one H100.", "PBEsol single point, with a search for lower electronic states, in the DFT code (161 atoms): 537 s on 16 vCPUs (Intel Xeon).", "RPBE single point, with a search for lower electronic states, in the DFT code (161 atoms): 276 s on 16 vCPUs (Intel Xeon).", "r²SCAN relaxation, in which at least one calculation stopped for want of memory: 230 s on 8 vCPUs (AMD EPYC).", "r²SCAN relaxation (161 atoms): 27 s on one H200.", "r²SCAN relaxation, 13 runs (160 to 162 atoms): 17 to 40 s each on one H100."]}